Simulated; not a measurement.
{"formula": "Na2ZnBr4", "space_group": "Pnma", "property": "electronic permittivity and Born charges", "method": {"name": "HSE06 perturbation theory, with the ions held, on the structure from r²SCAN+rVV10", "program": "dft", "known_error": "In our tests of HSE06 on 19 crystals without moments, the electronic permittivity was typically 2% from the measured one, and at worst 35% too low."}, "notes": ["Those differ slightly, which adds to the error of any difference between the runs, and can by itself fail a check.", "The indices and the reflectance, at normal incidence, hold well below the gap and above the vibrations, and the polarisability is by Clausius and Mossotti's relation. A single permittivity is a mean over directions, and the single index and the reflectance follow from the mean electronic permittivity. The principal indices are listed lowest first, and the birefringence is their spread.", "Tensors have x along a and y in the plane of a and b, and a Born tensor is that of the atom at its site's listed position, with a row for each direction of the field. An element's sites are numbered in the structure's order.", "The structure's stability wasn't tested in HSE06.", "The remaining notes are on the crystal's structure and ground state.", "The gap of a halide in r²SCAN+rVV10 is typically 25 to 35% too narrow, by our tests."], "caution": "Some of these results are doubtful; see the notes after them.", "values": {"electronic_permittivity": 2.82, "refractive_index": 1.68, "principal_refractive_indices": [1.668, 1.668, 1.702], "birefringence": 0.034, "reflectance_below_the_gap": 0.064, "electronic_polarisability_Å3_per_formula_unit": 18.1, "electronic_permittivity_tensor": [[2.78, 0, 0], [0, 2.78, 0], [0, 0, 2.9]], "born_charges_e": [{"site": "Na1", "mean": 1.1, "tensor": [[0.96, -0.18, 0.06], [-0.14, 1.12, -0.1], [-0.03, 0.03, 1.22]]}, {"site": "Na2", "mean": 1.18, "tensor": [[1.28, 0, 0.04], [0, 1.16, 0], [-0.04, 0, 1.1]]}, {"site": "Zn", "mean": 1.87, "tensor": [[1.73, 0, 0], [0, 1.81, 0], [0.02, 0, 2.09]]}, {"site": "Br1", "mean": -1.02, "tensor": [[-1.38, 0, -0.1], [0, -0.76, 0], [-0.06, 0, -0.92]]}, {"site": "Br2", "mean": -1.05, "tensor": [[-0.75, 0, 0], [0, -0.74, 0], [0, 0, -1.65]]}, {"site": "Br3", "mean": -1.04, "tensor": [[-0.92, 0.24, 0.07], [0.28, -1.29, -0.1], [0.06, -0.06, -0.92]]}]}, "structure": {"cell": {"a": 14.264, "b": 8.386, "c": 6.713}, "sites": [["Na", "4a", 0, 0, 0], ["Na", "4c", 0.2323, 0.25, 0.4897], ["Zn", "4c", 0.4101, 0.25, 0.9033], ["Br", "4c", 0.0671, 0.25, 0.7378], ["Br", "4c", 0.4094, 0.25, 0.258], ["Br", "8d", 0.1671, 0.5216, 0.254]], "relaxed_in": "r²SCAN+rVV10", "starting_structure": "a measured one from the Crystallography Open Database"}, "ground_state": {"method": "r²SCAN+rVV10", "program": "dft", "energy_above_hull_meV_per_atom": 0, "magnetic_order": "none"}, "notes_on_the_results": {"notes": ["The field's k-mesh was a little too coarse. So HSE06's response is corrected by two thirds of the change that r²SCAN shows from that mesh to a converged one, since HSE06's electronic permittivity changed by about that share in our tests. Uncorrected, the mean electronic permittivity is 2.81.", "The remaining notes are on the crystal's structure and ground state.", "Learned potentials relaxed some other structures of this formula and put them higher, and DFT didn't calculate them, so one may still be lower."]}, "run_times": {"this_property": ["HSE06 single point (28 atoms, 4 k-points): 19 s on 16 vCPUs (AMD EPYC).", "HSE06 DFPT permittivity and Born charges with their ground state (28 atoms, 4 k-points): 19 min on 32 vCPUs (AMD EPYC).", "r²SCAN DFPT permittivity and Born charges with their ground state (28 atoms, 4 k-points): 70 s on 16 vCPUs (AMD EPYC).", "r²SCAN DFPT permittivity and Born charges with their ground state (28 atoms, 12 k-points, further k-points of its own for the field's response): 1.9 min on 4 vCPUs (Intel Xeon 6975P-C).", "Together these used 10 vCPU-hours."]}}